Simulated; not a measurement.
{"formula": "Hf3Zr3TiN8", "space_group": "R-3m", "property": "Bader charges", "method": {"name": "r²SCAN, with Bader's analysis of the density", "program": "our DFT code", "known_error": "In our tests on over 100 crystals, our DFT code's and VASP's mean charges of an element differed by 0.01 e in the median, and by about 0.3 e at most, in perchlorates, where our DFT code's match a calculation with all the electrons."}, "notes": ["Sites are numbered by element in the order of the structure's list, and are given only where an element's atoms differ by 0.05 e or more.", "A Bader charge is not an oxidation state: in a salt it's usually smaller, and in an alloy it also counts how the atoms share the space.", "Our own script averages the atoms' charges, and gives any maximum of the density on a bond between two like atoms of a non-metal or metalloid to those atoms.", "Electrons between the atoms, as in an electride, count as an atom's unless the density has a maximum there.", "The values leave out spin–orbit coupling."], "values": {"mean_charges_e": {"Hf": 2.22, "Zr": 2.09, "Ti": 1.98, "N": -1.86}, "charges_of_unlike_sites_e": {"N1": -1.99, "N2": -1.82}, "mean_basin_volumes_Å3": {"Hf": 10.8, "Zr": 11.3, "Ti": 7.4, "N": 13.4}}, "structure": {"cell": {"a": 6.339, "c": 15.615}, "sites": [["Hf", "9d", 0.5, 0, 0.5], ["Zr", "9e", 0.5, 0, 0], ["Ti", "3b", 0, 0, 0.5], ["N", "6c", 0, 0, 0.2474], ["N", "18h", 0.1581, 0.8419, 0.577]], "relaxed_in": "r²SCAN", "starting_structure": "a calculated one from the Alexandria database"}, "ground_state": {"method": "r²SCAN", "program": "our DFT code", "energy_above_hull_meV_per_atom": 15, "magnetic_order": "none"}, "run_times": {"this_property": ["Our DFT code, r²SCAN single point with Bader charges (15 atoms, 8×8×8 k-mesh): 38 s on 4 vCPUs (AMD EPYC)."]}}